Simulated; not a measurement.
{"formula": "Ba4YMo3O12", "space_group": "Immm", "property": "relaxed structure and formation energy", "method": {"name": "r²SCAN+U (U = 2.7 eV on Mo)", "program": "dft", "known_error": "On oxides and halides with a U in our tests, it missed measured formation enthalpies by 0.03 eV per atom and volumes by 1% on average. Its competing phases and elements may have used any of our builds. Put on one zero, their energies agreed within 0.13 meV per atom in nine of ten, but about one magnetic run in fifty ended in another state."}, "notes": ["A learned potential took the relaxation's first steps, and DFT finished it. No distortion of lower symmetry was looked for, except any that an order of spins or orbitals brings, so the crystal may be unstable against one.", "The hull is built from a list of measured and predicted phases of these elements, in the same method. Most of those were relaxed by a learned potential and then loosely by DFT, which in a few left the potential's cell as it was.", "The energies of the metals with a U, and of O₂, F₂ and Cl₂, each have a shift that is fitted to measured formation enthalpies.", "A label such as Mo1 counts that element's sites, in the structure's order.", "The formation energy is relative to bcc Ba, hcp Y (ferromagnetic in r²SCAN, unlike the real metal; the moments lower that metal by about 40 meV per Y atom), Mo's fitted energy and O₂'s fitted energy.", "Our list of phases has no other structure of this formula, so none was compared.", "The gap in r²SCAN+U may be too narrow, but a U on Mo or W can also open a gap in a crystal that is really a metal.", "r²SCAN+U can choose the wrong magnetic order, or give one to a crystal that really has none.", "With a U, an order of the d orbitals can distort a crystal far more than it really does."], "caution": "Some of these results are doubtful; see the notes after them.", "structure": {"cell": {"a": 8.256, "b": 8.275, "c": 8.354}, "sites": [["Ba", "8k", 0.25, 0.25, 0.25], ["Y", "2a", 0, 0, 0], ["Mo", "2b", 0, 0.5, 0.5], ["Mo", "2c", 0.5, 0.5, 0], ["Mo", "2d", 0.5, 0, 0.5], ["O", "4e", 0.2639, 0, 0], ["O", "4f", 0.2376, 0.5, 0], ["O", "4g", 0, 0.2627, 0], ["O", "4h", 0, 0.2484, 0.5], ["O", "4i", 0, 0, 0.2654], ["O", "4j", 0.5, 0, 0.2561]], "relaxed_in": "r²SCAN+U (U = 2.7 eV on Mo)", "before_relaxation": {"source": "a calculated one from the Alexandria database", "space_group": "Im-3m", "cell": {"a": 8.41}, "sites": [["Ba", "8c", 0.25, 0.25, 0.25], ["Y", "2a", 0, 0, 0], ["Mo", "6b", 0, 0.5, 0.5], ["O", "12d", 0.25, 0, 0.5], ["O", "12e", 0.2643, 0, 0]]}}, "values": {"formation_energy_eV_per_atom": -2.848, "energy_above_hull_meV_per_atom": 17, "band_gap_eV": 1.07, "density_g_per_cm3": 6.51, "volume_Å3_per_atom": 14.27, "magnetic_order": "antiferromagnetic", "kind_of_order_is_decided_in_this_method": true, "net_moment_μB_per_formula_unit": 0.0, "dimensions_of_bonding": 3, "is_polar": false, "nearest_neighbours_Å": {"Mo–O": 1.95, "Y–O": 2.17, "Ba–O": 2.92}, "neighbours": {"Ba": "12 O (4 at 2.92 and 8 at 2.94 Å) [BaO₁₂ cuboctahedron]", "Y": "6 O (2 at 2.17, 2 at 2.18 and 2 at 2.22 Å) [YO₆ octahedron]", "Mo1 and Mo2": "6 O at 1.95 to 2.17 Å [MoO₆ octahedron, uneven bonds]", "Mo3": "6 O (4 at 1.96 and 2 at 2.04 Å) [MoO₆ octahedron]", "O1, O3 and O5": "1 Mo at 1.95 to 1.96 Å, 1 Y at 2.17 to 2.22 Å and 4 Ba at 2.92 to 2.94 Å", "O2, O4 and O6": "2 Mo at 1.96 to 2.17 Å (180° apart) and 4 Ba at 2.92 to 2.94 Å"}, "shortest_distances_of_other_pairs_Å": {"Ba–Y": 3.59, "Ba–Mo": 3.59}, "lowest_mixture_of_other_formulas": [{"formula": "BaMoO3", "space_group": "P4/mmm", "share_of_atoms": 0.5, "formation_energy_eV_per_atom": -2.641, "structure_is_by_analogy": true}, {"formula": "Ba2YMoO6", "space_group": "C2/m", "share_of_atoms": 0.5, "formation_energy_eV_per_atom": -3.088, "structure_is_by_analogy": true}], "energy_above_that_mixture_meV_per_atom": 17}, "notes_on_the_results": {"notes": ["The crystal's relaxation began in space group Im-3m with 20 atoms in the primitive cell, and didn't keep that symmetry.", "Through its 12 O, Ba shares faces with 6 Ba, 2 Y and 6 Mo, and corners with 12 Ba. Through its 6 O, Y shares faces with 8 Ba, and corners with 6 Mo. Through its 6 O, each Mo shares faces with 8 Ba, and corners with 2 Y and 4 Mo (Mo–O–Mo 180°).", "Occupations of the d shells' natural orbitals, out of 1 for each spin, with U = 2.7 eV on Mo: Mo2, majority 0.95 × 2, 0.38, 0.37, 0.30 and minority 0.35, 0.29, 0.25, 0.20, 0.16; Mo1, majority 0.96 × 2, 0.37, 0.34, 0.31 and minority 0.34, 0.29, 0.23, 0.20, 0.19; Mo3, majority 0.96, 0.39 × 2, 0.37 × 2 and minority 0.38, 0.35, 0.32, 0.28, 0.26.", "The electrons with a U may settle in several states, and this is the lowest that a search found in this cell. The orbitals with a U have less symmetry than the starting structure, and the atoms were free to follow.", "Whether the band gap is direct is left open, since the calculated cell, of 40 atoms, is nearly 8 copies of a smaller one, whose bands it folds together."]}, "run_times": {"relaxation_and_ground_state": ["The learned potential PET-MAD, first guess at the structure, which DFT may not use (20 atoms): 13 s on 4 vCPUs (Intel Xeon).", "r²SCAN+U single point, 4 runs (20 atoms, spin-polarised): from 46 s (72 k-points, light settings) to 69 s (32 k-points) on 4 vCPUs (Intel Xeon), summing to 3.9 min.", "r²SCAN+U single point (40 atoms, 36 k-points, spin-polarised, light settings): 26 s on 16 vCPUs (AMD EPYC).", "r²SCAN+U search for the lowest filling of the orbitals, 3 runs (spin-polarised, light settings): from 35 s (40 atoms, 4 k-points) to 9.8 min (20 atoms, 2×2×2 k-mesh) on 4 vCPUs, summing to 17 min.", "r²SCAN+U single point, 13 runs (20 atoms): from 12 s (4×4×4 k-mesh, light settings) to 99 s (32 k-points, spin-polarised) on 4 vCPUs, summing to 7.0 min.", "r²SCAN+U single point, 12 runs (spin-polarised): from 12 s (40 atoms, 3×3×3 k-mesh, light settings) to 71 s (40 atoms, 36 k-points, light settings) on 16 vCPUs, summing to 5.9 min.", "r²SCAN+U relaxation, 8 runs (spin-polarised): from 16 s (20 atoms, 4×4×4 k-mesh, 3 steps) to 64 s (20 atoms, 192 k-points, 13 steps) on 16 vCPUs (AMD EPYC), summing to 4.7 min.", "r²SCAN+U single point with band energies, 2 runs (40 atoms, 96 k-points, spin-polarised): 40 s (bands at 42 k-points) and 44 s (bands at 25 k-points) on 16 vCPUs (AMD EPYC).", "Together these used 5.2 vCPU-hours."]}}